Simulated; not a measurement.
{"formula": "Hf2Ag", "space_group": "I4/mmm", "property": "relaxed structure and formation energy", "method": {"name": "r²SCAN", "program": "dft", "known_error": "On alloys and other crystals with few anions or none in our tests, it missed measured formation enthalpies by 0.05 eV per atom and volumes by 1.5% on average."}, "notes": ["A learned potential took the relaxation's first steps, and DFT finished it. No distortion of lower symmetry was looked for, except any that an order of spins or orbitals brings, so the crystal may be unstable against one.", "The values with spin–orbit coupling rest on a further run, with no atom moved. All the others leave it out.", "The hull is built from a list of measured and predicted phases of these elements, in the same method. Most of those were relaxed by a learned potential and then loosely by DFT, which in a few left the potential's cell as it was.", "In our tests the cohesive energies of 22 transition metals missed by 0.4 eV per atom on average, and a compound carries its elements' errors in proportion.", "The states at the Fermi level are averaged over about 0.1 eV.", "The formation energy is relative to hcp Hf and fcc Ag.", "Our list of phases has no other structure of this formula, so none was compared."], "values": {"formation_energy_eV_per_atom": -0.105, "energy_above_hull_meV_per_atom": 0, "cohesive_energy_eV_per_atom": 5.3, "band_gap_eV": 0.0, "states_at_fermi_level_per_eV_per_atom": 0.37, "unenhanced_sommerfeld_coefficient_mJ_per_K2_per_mol_of_atoms": 0.86, "density_g_per_cm3": 12.58, "volume_Å3_per_atom": 20.45, "magnetic_order": "none", "formation_energy_with_spin_orbit_eV_per_atom": -0.106, "band_gap_with_spin_orbit_eV": 0.0, "states_at_fermi_level_with_spin_orbit_per_eV_per_atom": 0.37, "dimensions_of_bonding": 3, "is_polar": false, "nearest_neighbours_Å": {"Hf–Ag": 3.0}, "neighbours": {"Hf": "4 Ag at 3.00 Å and 8 Hf (4 at 3.05 and 4 at 3.21 Å) [cuboctahedron]", "Ag": "8 Hf at 3.00 Å and 4 Ag at 3.21 Å [cuboctahedron]"}, "lowest_mixture_of_other_formulas": [{"formula": "HfAg", "space_group": "P4/nmm", "share_of_atoms": 0.667, "formation_energy_eV_per_atom": -0.11, "structure_is_from": "the Materials Project"}, {"formula": "Hf", "share_of_atoms": 0.333}], "energy_above_that_mixture_meV_per_atom": -32}, "structure": {"cell": {"a": 3.206, "c": 11.943}, "sites": [["Hf", "4e", 0, 0, 0.3353], ["Ag", "2a", 0, 0, 0]], "relaxed_in": "r²SCAN", "before_relaxation": {"source": "a calculated one from the Materials Project", "space_group": "I4/mmm", "cell": {"a": 3.204, "c": 11.882}, "sites": [["Hf", "4e", 0, 0, 0.3355], ["Ag", "2a", 0, 0, 0]]}}, "notes_on_the_results": {"notes": ["The relaxed crystal is itself among the listed phases, one from the Materials Project, and the Materials Project or the COD lists a sample in its space group.", "No lower state came from starting with parallel spins."]}, "run_times": {"relaxation_and_ground_state": ["r²SCAN single point, 4 runs (3 atoms): from 3 s (512 k-points, light settings) to 18 s (512 k-points, spin-polarised, light settings) on 4 vCPUs (AMD EPYC), summing to 40 s.", "r²SCAN relaxation (3 atoms, 576 k-points, 5 steps): 21 s on 4 vCPUs (Intel Xeon).", "r²SCAN relaxation (3 atoms, 3,456 k-points, 7 steps): 32 s on 16 vCPUs (AMD EPYC).", "r²SCAN single point with band energies (3 atoms, 800 k-points, bands at 278 k-points): 9 s on 4 vCPUs (AMD EPYC).", "r²SCAN single point with density of states (3 atoms, 3,087 k-points): 16 s on 4 vCPUs (AMD EPYC).", "r²SCAN+SOC single point with density of states (3 atoms, 3,087 k-points): 36 s on 16 vCPUs (AMD EPYC).", "Together these used 24 vCPU-minutes."]}}